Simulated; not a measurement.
{"material": "amorphous SiO₂/largely crystalline HfO₂ with an oxide layer of 75% B and 25% P", "family": "dipole layers between amorphous silica and largely crystalline hafnia", "design": {"dopant": "P", "codopant": "B", "share": 75}, "added_cations_1e14_per_cm2": {"B": 5.44, "P": 1.81}, "method": "Learned potentials made this structure. NEP89 quenched the two films, and PET-MAD relaxed them, and then, with every mass set to 25 u, melted the middle of the stack at 5000 K, held it at 3200 K for 4.5 ps, cooled it to 1400 K in 9 ps and then to 100 K, and relaxed it. r²SCAN at 500 eV (PAW, Γ point, dipole correction) then relaxed it for up to 12 steps, towards 0.12 eV/Å. Atoms tagged 0 stayed where the potentials put them, and those tagged 2 moved as one body. The undoped stacks' and crystalline oxides' values were calculated beforehand in the DFT code, with the same PAW files. A threshold shift is the vacuum step of a blank, which is the same stack with a layer of HfO₂, less this stack's. In trials with P alone, no chain of bonds joined the silica to the hafnia in 3 of 16 cells. The shift of such a cell is that of two separate faces with the oxide between them, and not of a bonded gate stack.", "check_against_measurements": "This method missed its check: for six elements, differences between mean shifts were 0.32 V off, where 0.25 was allowed and predicting no change gives 0.44. That supports a large change's direction, and not its size. The other quantities are unchecked. No measured shift was compared for B. No measured shift was compared for P.", "limits": "There is no silicon channel, gate metal or fixed charge, and the layer was put at the interface by hand. The potentials have no explicit long-range electrostatics. PET-MAD's energies favour large dipoles more than r²SCAN's do, so it probably exaggerates differences between layers. The slab's free faces can set its gap. The melt's height is fixed by an assumed volume for each oxide, which the added thickness mostly repeats.", "note": "This is one small glass. Its step scatters from glass to glass by 0.6 to 1.2 V, depending on the layer, so only the mean of many is a prediction. A state's shares are as the DFT code divides it among the atoms, and another division would give other shares.", "zero_of_the_shifts": "The blank only adds HfO₂ to HfO₂, which should shift nothing, yet its vacuum step lies 0.26 ± 0.05 V from that of the stack with no layer, for an unknown cause. So the zero of these shifts is unsure by about that much, and those from the blank were mostly more negative than the measured ones.", "threshold_shift_of_all_cells_V": {"mean": -0.31, "standard_error": 0.099, "cells": 124, "mean_from_the_stack_with_no_layer": -0.061}, "r2SCAN": {"vacuum_step_hafnia_less_silica_eV": -2.297, "slab_gap_eV": 3.599, "highest_filled_state_shares": {"O": 0.94, "Si": 0.0, "Hf": 0.03, "B": 0.02, "P": 0.0}, "lowest_empty_state_shares": {"O": 0.39, "Si": 0.0, "Hf": 0.61, "B": 0.0, "P": 0.0}, "threshold_shift_V": 0.443, "largest_force_left_eV_per_angstrom": 0.101, "dopants": {"B": {"effective_coordination_number": 3.09, "oxygen_bond_angstrom": 1.39, "share_of_its_oxygens_on_Si": 0.17, "share_of_its_oxygens_on_Hf": 0.67}, "P": {"effective_coordination_number": 3.98, "oxygen_bond_angstrom": 1.539, "share_of_its_oxygens_on_Si": 0.12, "share_of_its_oxygens_on_Hf": 0.62}}, "Si_O_Si_bridges": 45, "oxygens_on_one_Si": 6, "O_O_bonds": 0}, "structure_from_the_learned_potentials": {"cell_angstrom": [10.5, 10.5, 29.0], "elements": "O O O O O O O O O O Si O O Si O Si O Si Si Si O O Si O Si Si O O O O O O O O O Si Si Si Si O O O O Si Si Si Si O O O O O O Si O Si Si Si O Si Si O O O Si O O O O O O O Hf O O Hf O O O Hf Hf O Hf O Hf Hf Hf Hf O Hf O O Hf O O O Hf Hf Hf O O O O O O O O O O O O Hf Hf O Hf Hf O O O Hf O O Hf O O O O O Hf O O O O O O Hf O O Hf O O O O Hf B B B O O O B O B O O B O P O O O O O O O P", "tags": "0000001010011001100101110011100000010111111100110101001010111010101111111112112222111122112121221122222111122212112212111111212121221221221122221111111111111111111111", "positions_angstrom": [[5.554, 1.892, 6.172], [6.562, 4.452, 5.663], [10.26, 9.547, 7.609], [0.335, 1.472, 8.728], [4.855, 10.169, 7.536], [3.696, 0.195, 5.195], [9.983, 4.8, 12.105], [0.95, 10.071, 5.282], [1.466, 9.078, 12.542], [6.982, 8.707, 7.637], [5.445, 3.518, 6.466], [1.991, 7.774, 15.852], [5.028, 1.221, 11.081], [2.313, 3.588, 6.099], [0.058, 5.784, 7.874], [3.452, 7.355, 9.573], [3.824, 8.127, 14.307], [0.138, 5.9, 6.26], [1.889, 1.726, 8.331], [4.797, 9.373, 13.909], [4.656, 7.613, 8.441], [2.093, 7.016, 8.755], [10.447, 9.084, 13.189], [8.129, 4.179, 9.811], [2.177, 0.62, 5.655], [10.296, 10.442, 8.937], [9.548, 3.063, 14.004], [2.571, 0.638, 11.572], [9.239, 2.129, 11.561], [8.821, 9.131, 5.578], [3.919, 3.954, 6.008], [5.776, 3.847, 8.056], [0.394, 7.495, 5.91], [2.238, 0.575, 7.264], [6.264, 9.827, 5.396], [5.832, 10.322, 11.263], [7.304, 8.705, 6.023], [3.537, 1.739, 10.856], [0.876, 6.049, 9.246], [10.004, 7.496, 12.965], [8.913, 0.139, 9.743], [6.138, 5.364, 10.179], [3.167, 8.689, 10.48], [2.783, 4.782, 11.044], [7.601, 5.665, 6.106], [6.919, 4.729, 8.86], [8.783, 0.59, 11.319], [5.219, 9.294, 12.344], [7.612, 5.646, 7.728], [3.669, 6.062, 10.556], [9.173, 5.46, 5.659], [9.626, 10.051, 12.196], [2.057, 3.175, 7.647], [10.387, 9.056, 6.066], [0.891, 9.781, 9.962], [5.102, 0.3, 6.052], [7.439, 5.008, 11.112], [5.566, 8.991, 8.402], [1.538, 4.74, 9.996], [2.009, 9.658, 11.128], [9.106, 3.449, 12.514], [7.103, 7.134, 5.569], [0.72, 2.12, 15.465], [1.957, 2.213, 5.233], [9.714, 6.395, 11.802], [1.336, 4.87, 5.749], [5.899, 9.511, 9.873], [8.117, 6.43, 11.486], [3.465, 3.322, 11.222], [0.01, 6.771, 10.421], [3.109, 1.619, 9.332], [7.26, 0.352, 11.746], [4.943, 2.623, 18.239], [1.284, 2.37, 13.26], [8.434, 6.964, 20.066], [1.391, 7.226, 22.272], [5.17, 4.44, 19.212], [7.229, 6.393, 17.805], [8.39, 5.861, 23.748], [10.141, 4.561, 23.377], [4.893, 1.977, 22.275], [4.893, 5.858, 23.744], [1.299, 7.655, 17.676], [4.954, 9.548, 19.655], [2.649, 1.651, 14.491], [8.631, 8.022, 18.129], [6.639, 9.81, 23.374], [6.644, 4.565, 23.375], [2.343, 5.152, 12.584], [6.629, 0.302, 19.752], [6.639, 8.338, 21.982], [3.386, 0.927, 18.261], [1.39, 1.976, 22.276], [2.96, 6.414, 18.049], [1.39, 8.666, 23.797], [8.389, 0.608, 23.752], [4.428, 8.039, 18.306], [9.939, 0.255, 19.641], [10.139, 9.812, 23.375], [3.142, 3.087, 21.991], [10.141, 3.088, 21.989], [8.388, 8.667, 23.794], [4.894, 3.418, 23.802], [4.191, 1.735, 16.26], [1.074, 9.753, 20.197], [10.283, 9.088, 17.612], [2.994, 3.413, 18.761], [4.887, 0.608, 23.747], [10.141, 8.337, 21.985], [3.141, 8.339, 21.985], [8.285, 1.42, 16.403], [8.39, 7.226, 22.27], [3.154, 5.394, 19.672], [2.646, 8.874, 18.514], [4.89, 7.226, 22.27], [3.142, 4.561, 23.377], [1.655, 1.83, 20.095], [1.392, 5.857, 23.746], [4.8, 6.852, 20.015], [6.846, 5.462, 19.658], [7.536, 8.957, 16.726], [5.145, 6.867, 16.874], [10.096, 0.617, 16.207], [10.298, 9.695, 14.677], [8.392, 3.418, 23.802], [10.489, 1.174, 18.054], [10.138, 5.809, 21.79], [8.342, 1.483, 20.199], [8.391, 1.975, 22.277], [5.116, 1.783, 20.106], [1.39, 3.415, 23.805], [3.133, 0.56, 21.791], [1.387, 6.731, 20.1], [3.141, 5.81, 21.791], [10.136, 0.559, 21.792], [2.859, 10.388, 19.888], [4.89, 8.666, 23.798], [6.638, 0.56, 21.791], [10.103, 5.494, 19.763], [8.262, 9.539, 19.403], [1.388, 0.607, 23.749], [6.642, 5.81, 21.787], [6.644, 3.088, 21.988], [3.139, 9.813, 23.375], [7.204, 1.903, 17.059], [6.917, 8.478, 15.594], [0.434, 2.957, 14.278], [6.431, 1.026, 17.91], [4.473, 9.66, 16.835], [10.122, 6.492, 17.994], [2.939, 7.357, 14.976], [6.609, 3.132, 17.122], [1.886, 3.026, 19.472], [1.162, 4.158, 19.794], [3.379, 3.581, 14.364], [6.446, 6.676, 16.659], [7.544, 3.992, 12.369], [3.592, 0.394, 16.805], [7.017, 7.073, 15.472], [2.254, 0.208, 16.089], [8.436, 4.376, 19.67], [6.206, 9.249, 14.739], [3.016, 5.966, 14.782], [1.012, 4.412, 14.6], [4.02, 0.286, 14.024], [2.413, 4.737, 14.086]]}, "structure_after_r2SCAN": {"cell_angstrom": [10.5, 10.5, 29.0], "elements": "O O O O O O O O O O Si O O Si O Si O Si Si Si O O Si O Si Si O O O O O O O O O Si Si Si Si O O O O Si Si Si Si O O O O O O Si O Si Si Si O Si Si O O O Si O O O O O O O Hf O O Hf O O O Hf Hf O Hf O Hf Hf Hf Hf O Hf O O Hf O O O Hf Hf Hf O O O O O O O O O O O O Hf Hf O Hf Hf O O O Hf O O Hf O O O O O Hf O O O O O O Hf O O Hf O O O O Hf B B B O O O B O B O O B O P O O O O O O O P", "tags": "0000001010011001100101110011100000010111111100110101001010111010101111111112112222111122112121221122222111122212112212111111212121221221221122221111111111111111111111", "positions_angstrom": [[5.554, 1.892, 6.172], [6.562, 4.452, 5.663], [10.26, 9.547, 7.609], [0.335, 1.472, 8.728], [4.855, 10.169, 7.536], [3.696, 0.195, 5.195], [10.044, 4.707, 12.118], [0.95, 10.071, 5.282], [1.51, 9.035, 12.514], [6.982, 8.707, 7.637], [5.445, 3.518, 6.466], [2.135, 7.525, 15.776], [5.062, 1.163, 11.089], [2.313, 3.588, 6.099], [0.058, 5.784, 7.874], [3.462, 7.347, 9.565], [3.959, 7.843, 14.208], [0.138, 5.9, 6.26], [1.889, 1.726, 8.331], [4.888, 9.137, 13.853], [4.656, 7.613, 8.441], [2.102, 7.002, 8.757], [10.503, 8.978, 13.167], [8.141, 4.137, 9.78], [2.177, 0.62, 5.655], [10.296, 10.442, 8.937], [9.606, 2.971, 14.026], [2.637, 0.61, 11.616], [9.295, 2.038, 11.591], [8.821, 9.131, 5.578], [3.919, 3.954, 6.008], [5.776, 3.847, 8.056], [0.394, 7.495, 5.91], [2.238, 0.575, 7.264], [6.264, 9.827, 5.396], [5.876, 10.268, 11.263], [7.304, 8.705, 6.023], [3.584, 1.703, 10.842], [0.901, 6.014, 9.234], [10.088, 7.389, 12.98], [8.925, 0.093, 9.767], [6.169, 5.335, 10.209], [3.194, 8.694, 10.454], [2.836, 4.743, 10.999], [7.601, 5.665, 6.106], [6.919, 4.729, 8.86], [8.81, 0.51, 11.348], [5.294, 9.168, 12.289], [7.612, 5.646, 7.728], [3.689, 6.058, 10.556], [9.173, 5.46, 5.659], [9.623, 9.936, 12.22], [2.057, 3.175, 7.647], [10.387, 9.056, 6.066], [0.912, 9.804, 9.968], [5.102, 0.3, 6.052], [7.484, 4.933, 11.11], [5.566, 8.991, 8.402], [1.584, 4.699, 9.962], [2.041, 9.65, 11.11], [9.16, 3.364, 12.533], [7.103, 7.134, 5.569], [0.798, 1.937, 15.451], [1.957, 2.213, 5.233], [9.769, 6.3, 11.813], [1.336, 4.87, 5.749], [5.95, 9.506, 9.857], [8.173, 6.342, 11.513], [3.548, 3.296, 11.154], [0.049, 6.702, 10.436], [3.094, 1.56, 9.343], [7.287, 0.305, 11.784], [5.018, 2.381, 18.198], [1.282, 2.168, 13.233], [8.531, 6.699, 20.025], [1.488, 6.926, 22.236], [5.261, 4.18, 19.201], [7.296, 6.181, 17.754], [8.488, 5.56, 23.712], [10.238, 4.261, 23.341], [4.99, 1.677, 22.239], [4.99, 5.557, 23.708], [1.408, 7.435, 17.581], [5.067, 9.284, 19.6], [2.675, 1.399, 14.395], [8.735, 7.775, 18.055], [6.736, 9.51, 23.338], [6.741, 4.264, 23.339], [2.388, 5.028, 12.561], [6.725, 0.056, 19.706], [6.736, 8.037, 21.946], [3.499, 0.686, 18.201], [1.487, 1.675, 22.24], [3.03, 6.172, 18.02], [1.487, 8.366, 23.761], [8.486, 0.308, 23.716], [4.523, 7.8, 18.253], [10.039, -0.035, 19.589], [10.236, 9.511, 23.339], [3.239, 2.786, 21.955], [10.238, 2.787, 21.953], [8.485, 8.366, 23.758], [4.991, 3.117, 23.766], [4.284, 1.513, 16.2], [1.192, 9.507, 20.162], [10.39, 8.878, 17.61], [3.081, 3.173, 18.719], [4.984, 0.308, 23.711], [10.238, 8.037, 21.949], [3.238, 8.038, 21.949], [8.389, 1.249, 16.394], [8.487, 6.925, 22.234], [3.247, 5.147, 19.629], [2.744, 8.63, 18.462], [4.987, 6.925, 22.234], [3.239, 4.261, 23.341], [1.787, 1.578, 20.066], [1.489, 5.556, 23.71], [4.886, 6.591, 19.975], [6.942, 5.214, 19.603], [7.715, 8.672, 16.589], [5.204, 6.603, 16.826], [10.194, 0.44, 16.202], [10.399, 9.556, 14.673], [8.489, 3.118, 23.766], [10.613, 0.955, 18.059], [10.235, 5.508, 21.754], [8.443, 1.198, 20.17], [8.488, 1.674, 22.241], [5.186, 1.504, 20.072], [1.487, 3.115, 23.769], [3.23, 0.259, 21.755], [1.484, 6.453, 20.098], [3.238, 5.51, 21.755], [10.234, 0.259, 21.756], [2.971, 10.151, 19.829], [4.987, 8.365, 23.762], [6.735, 0.259, 21.755], [10.196, 5.247, 19.708], [8.324, 9.272, 19.335], [1.485, 0.306, 23.713], [6.74, 5.509, 21.751], [6.741, 2.788, 21.952], [3.236, 9.512, 23.339], [7.299, 1.717, 17.039], [7.027, 8.205, 15.487], [0.493, 2.794, 14.268], [6.541, 0.813, 17.88], [4.552, 9.427, 16.774], [10.24, 6.275, 17.95], [3.091, 7.087, 14.909], [6.685, 2.936, 17.112], [1.972, 2.773, 19.428], [1.208, 3.878, 19.717], [3.453, 3.312, 14.214], [6.505, 6.423, 16.596], [7.602, 3.906, 12.361], [3.688, 0.173, 16.732], [7.049, 6.797, 15.394], [2.324, -0.001, 16.065], [8.526, 4.133, 19.612], [6.308, 8.998, 14.663], [3.18, 5.69, 14.762], [1.136, 4.212, 14.587], [4.064, 0.009, 14.045], [2.522, 4.514, 14.024]]}, "run_times": ["melt and quench of 2 cells with the learned potential PET-MAD, 64 runs (166 atoms): 1,981 to 5,864 s each on 4 vCPUs (AMD EPYC, Intel Xeon).", "r²SCAN relaxation, 127 runs (166 atoms): 99 to 917 s each on 16 vCPUs (AMD EPYC, Intel Xeon).", "HSE06 single point, 4 runs (166 atoms): 399 to 1,049 s each on 16 vCPUs (AMD EPYC, Intel Xeon)."]}